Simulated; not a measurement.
{"formula": "C20H18CdN8O10", "space_group": "P-1", "property": "orbital make-up of the electronic states", "method": {"name": "r²SCAN+rVV10, with Löwdin's projections of the states", "program": "our DFT code", "known_error": "In our tests on 61 crystals, our DFT code and VASP agreed within 0.05 eV on a centre and 1 point on a share nine times in ten, but another choice of orbitals often changes a share by 10 to 60% of itself, and typically moves a centre by 0.1 eV, or by 0.3 for an early metal's d and 0.7 for a metal's p."}, "notes": ["Our DFT code projects the states on free atoms' orbitals, made orthogonal by Löwdin's method, and our own script averages over energy, so counts and shares are approximate.", "A shell's centre is the mean energy of the middle 80% of its filled states, over all its element's atoms, and its marks are the means around their 10% and 90% points. Its count includes its share of the bonds, so a formally empty shell has one too.", "What a shell has below the lowest energy that is counted, as in the 2s bands of N, O and F, is left out, so its count can be short.", "In our tests against measurement (in arXiv:1505.05245 and arXiv:2007.11150), r²SCAN put the d states of Zn and Cd 1.6 to 3.2 eV too high.", "Energies are from the valence-band top, and states are counted down to −12 eV, or −17 for Cd 4d. A shell may have gaps between its marks, so its centre is a mean and needn't be a level. Weight in a distant band can pull a mark far out, and the centre too.", "The shares of the highest filled and the lowest empty state are means over any states that are degenerate with them. Those within 0.3 eV can differ, since a flatter band nearby can outweigh that state.", "The rest of the states lies in shells that aren't named, such as most elements' outer s, or in no orbital, as between the atoms. Most metals' empty p shells aren't projected on, so their neighbours' counts and shares take in part of that weight."], "caution": "The crystal's structure or ground state is in some doubt; see the notes after the results.", "structure": {"cell": {"a": 6.928, "b": 8.047, "c": 11.098, "alpha": 82.52, "beta": 73.49, "gamma": 88.02}, "sites": [["Cd", "1a", 0, 0, 0], ["C", "2i", 0.1308, 0.6481, 0.5851], ["C", "2i", 0.1891, 0.1976, 0.5875], ["C", "2i", 0.2197, 0.8109, 0.7363], ["C", "2i", 0.2727, 0.7472, 0.621], ["C", "2i", 0.3265, 0.5596, 0.0824], ["C", "2i", 0.3315, 0.0878, 0.3896], ["C", "2i", 0.3588, 0.1785, 0.4838], ["C", "2i", 0.4019, 0.3829, 0.1022], ["C", "2i", 0.4246, 0.6534, 0.4265], ["C", "2i", 0.4564, 0.751, 0.5273], ["O", "2i", 0.0449, 0.3856, 0.357], ["O", "2i", 0.1577, 0.255, 0.9064], ["O", "2i", 0.2785, 0.9651, 0.0711], ["O", "2i", 0.4534, 0.3724, 0.672], ["O", "2i", 0.4922, 0.6715, 0.0175], ["N", "2i", 0.0465, 0.2126, 0.6707], ["N", "2i", 0.1689, 0.8596, 0.8342], ["N", "2i", 0.2314, 0.5952, 0.4697], ["N", "2i", 0.3139, 0.0116, 0.3117], ["H", "2i", 0.1653, 0.5251, 0.4205], ["H", "2i", 0.1787, 0.2764, 0.8157], ["H", "2i", 0.2189, 0.5663, 0.0261], ["H", "2i", 0.2721, 0.9628, 0.1604], ["H", "2i", 0.2891, 0.2717, 0.9189], ["H", "2i", 0.2541, 0.6051, 0.1728], ["H", "2i", 0.277, 0.2964, 0.1462], ["H", "2i", 0.3719, 0.8766, 0.039], ["H", "2i", 0.4961, 0.6234, 0.8377]], "relaxed_in": "r²SCAN+rVV10", "starting_structure": "a measured one from the Crystallography Open Database"}, "values": {"filled_shells": {"Cd 4d": {"electrons_per_atom": 10.0, "centre_eV": -6.68, "lower_mark_eV": -7.7, "upper_mark_eV": -4.3}, "C 2p": {"electrons_per_atom": 2.4, "centre_eV": -5.58, "lower_mark_eV": -10.0, "upper_mark_eV": -2.0}, "O 2p": {"electrons_per_atom": 4.8, "centre_eV": -4.23, "lower_mark_eV": -8.0, "upper_mark_eV": -1.5}, "N 2p": {"electrons_per_atom": 3.6, "centre_eV": -4.11, "lower_mark_eV": -8.6, "upper_mark_eV": -1.6}, "H 1s": {"electrons_per_atom": 0.5, "centre_eV": -6.27, "lower_mark_eV": -9.7, "upper_mark_eV": -2.6}}, "shares_within_0.3_eV_of_the_valence_band_top_percent": {"C 2p": 54, "N 2p": 38, "O 2p": 7, "the rest": 1}, "shares_within_0.3_eV_of_the_conduction_band_bottom_percent": {"C 2p": 59, "O 2p": 22, "N 2p": 16, "the rest": 2}, "shares_of_the_highest_filled_state_percent": {"C 2p": 53, "N 2p": 41, "O 2p": 4, "the rest": 1}, "shares_of_the_lowest_empty_state_percent": {"C 2p": 60, "O 2p": 23, "N 2p": 15, "the rest": 2}}, "ground_state": {"method": "r²SCAN+rVV10", "program": "our DFT code", "energy_above_hull_meV_per_atom": 275, "magnetic_order": "none"}, "notes_on_the_results": {"notes": ["The remaining notes are on the crystal's structure and ground state.", "Its volume ends 6% smaller than in the measured structure from which it began. The calculation leaves out thermal and zero-point expansion.", "In our tests on crystals of molecules, so narrow a gap in r²SCAN+rVV10 was typically 25 to 40% narrower than HSE06's, which may itself be too narrow."]}, "run_times": {"this_property": ["Our DFT code, r²SCAN+rVV10 single point with density of states (57 atoms, 48 k-points, 378-point k-mesh for the density of states): 2.6 min on 16 vCPUs (AMD EPYC)."]}}